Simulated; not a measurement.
{"formula": "C12H17N3O2", "space_group": "P-1", "property": "electric field gradients and quadrupole couplings", "method": {"name": "r²SCAN+rVV10", "program": "dft", "known_error": "In our tests on 74 crystals, 83 quadrupole couplings of various elements lay typically 10% from the measured ones, and within 25% four times in five, though small ones can be far off."}, "notes": ["The gradients are for atoms at rest. Vzz is the tensor's principal value of largest size. A coupling is the size of eQVzz/h, for the isotope's tabulated quadrupole moment Q (Stone, IAEA, INDC(NDS)-0833, 2021). A site's number counts its element's sites in the structure's order.", "Our tests had no ²H, and no ¹⁴N in a molecule. Where water or a CH₃, NH₃ or NH₄ group turns, a measured coupling is an average, and can be far smaller.", "The remaining notes are on the crystal's structure and ground state.", "In a crystal of molecules, the gap in r²SCAN+rVV10 was typically 35 to 45% narrower than by G₀W₀ in our tests."], "caution": "Some of these results are doubtful; see the notes after them.", "values": {"sites": {"C1": {"Vzz_1e21_V_per_m2": 0.81, "asymmetry": 0.11}, "C2": {"Vzz_1e21_V_per_m2": 1.16, "asymmetry": 0.43}, "C3": {"Vzz_1e21_V_per_m2": 3.89, "asymmetry": 0.52}, "C4": {"Vzz_1e21_V_per_m2": 0.72, "asymmetry": 0.07}, "C5": {"Vzz_1e21_V_per_m2": 0.65, "asymmetry": 0.57}, "C6": {"Vzz_1e21_V_per_m2": 3.78, "asymmetry": 0.33}, "C7": {"Vzz_1e21_V_per_m2": 4.0, "asymmetry": 0.41}, "C8": {"Vzz_1e21_V_per_m2": 2.26, "asymmetry": 0.55}, "C9": {"Vzz_1e21_V_per_m2": 4.17, "asymmetry": 0.25}, "C10": {"Vzz_1e21_V_per_m2": 1.73, "asymmetry": 0.79}, "C11": {"Vzz_1e21_V_per_m2": 3.54, "asymmetry": 0.84}, "C12": {"Vzz_1e21_V_per_m2": 2.57, "asymmetry": 0.19}, "H1": {"Vzz_1e21_V_per_m2": 2.8, "asymmetry": 0.04, "isotope": "2H", "quadrupole_coupling_size_MHz": 0.194, "highest_NQR_line_MHz": 0.147}, "H2": {"Vzz_1e21_V_per_m2": 2.84, "asymmetry": 0.04, "isotope": "2H", "quadrupole_coupling_size_MHz": 0.196, "highest_NQR_line_MHz": 0.149}, "H3": {"Vzz_1e21_V_per_m2": 2.97, "asymmetry": 0.1, "isotope": "2H", "quadrupole_coupling_size_MHz": 0.205, "highest_NQR_line_MHz": 0.159}, "H4": {"Vzz_1e21_V_per_m2": 2.73, "asymmetry": 0.03, "isotope": "2H", "quadrupole_coupling_size_MHz": 0.189, "highest_NQR_line_MHz": 0.143}, "H5": {"Vzz_1e21_V_per_m2": 2.82, "asymmetry": 0.04, "isotope": "2H", "quadrupole_coupling_size_MHz": 0.195, "highest_NQR_line_MHz": 0.148}, "H6": {"Vzz_1e21_V_per_m2": 2.72, "asymmetry": 0.03, "isotope": "2H", "quadrupole_coupling_size_MHz": 0.188, "highest_NQR_line_MHz": 0.142}, "H7": {"Vzz_1e21_V_per_m2": 2.85, "asymmetry": 0.05, "isotope": "2H", "quadrupole_coupling_size_MHz": 0.197, "highest_NQR_line_MHz": 0.15}, "H8": {"Vzz_1e21_V_per_m2": 2.84, "asymmetry": 0.03, "isotope": "2H", "quadrupole_coupling_size_MHz": 0.196, "highest_NQR_line_MHz": 0.149}, "H9": {"Vzz_1e21_V_per_m2": 2.82, "asymmetry": 0.03, "isotope": "2H", "quadrupole_coupling_size_MHz": 0.195, "highest_NQR_line_MHz": 0.148}, "H10": {"Vzz_1e21_V_per_m2": 2.7, "asymmetry": 0.03, "isotope": "2H", "quadrupole_coupling_size_MHz": 0.187, "highest_NQR_line_MHz": 0.141}, "H11": {"Vzz_1e21_V_per_m2": 1.61, "asymmetry": 0.24, "isotope": "2H", "quadrupole_coupling_size_MHz": 0.112, "highest_NQR_line_MHz": 0.09}, "H12": {"Vzz_1e21_V_per_m2": 2.77, "asymmetry": 0.04, "isotope": "2H", "quadrupole_coupling_size_MHz": 0.191, "highest_NQR_line_MHz": 0.145}, "H13": {"Vzz_1e21_V_per_m2": 2.8, "asymmetry": 0.07, "isotope": "2H", "quadrupole_coupling_size_MHz": 0.194, "highest_NQR_line_MHz": 0.149}, "H14": {"Vzz_1e21_V_per_m2": 2.71, "asymmetry": 0.03, "isotope": "2H", "quadrupole_coupling_size_MHz": 0.187, "highest_NQR_line_MHz": 0.142}, "H15": {"Vzz_1e21_V_per_m2": 2.9, "asymmetry": 0.08, "isotope": "2H", "quadrupole_coupling_size_MHz": 0.2, "highest_NQR_line_MHz": 0.154}, "H16": {"Vzz_1e21_V_per_m2": 3.16, "asymmetry": 0.19, "isotope": "2H", "quadrupole_coupling_size_MHz": 0.218, "highest_NQR_line_MHz": 0.174}, "H17": {"Vzz_1e21_V_per_m2": 2.92, "asymmetry": 0.21, "isotope": "2H", "quadrupole_coupling_size_MHz": 0.202, "highest_NQR_line_MHz": 0.162}, "O1": {"Vzz_1e21_V_per_m2": 12.3, "asymmetry": 0.14, "isotope": "17O", "quadrupole_coupling_size_MHz": 7.64, "highest_NQR_line_MHz": 2.28}, "O2": {"Vzz_1e21_V_per_m2": -14.1, "asymmetry": 0.27, "isotope": "17O", "quadrupole_coupling_size_MHz": 8.76, "highest_NQR_line_MHz": 2.59}, "N1": {"Vzz_1e21_V_per_m2": -5.86, "asymmetry": 0.57, "Vzz_axis": "at 57° to its shortest bond (to C)", "isotope": "14N", "quadrupole_coupling_size_MHz": 2.9, "highest_NQR_line_MHz": 2.58}, "N2": {"Vzz_1e21_V_per_m2": -7.16, "asymmetry": 0.31, "Vzz_axis": "at 56° to its shortest bond (to C)", "isotope": "14N", "quadrupole_coupling_size_MHz": 3.54, "highest_NQR_line_MHz": 2.93}, "N3": {"Vzz_1e21_V_per_m2": -6.9, "asymmetry": 0.41, "Vzz_axis": "at 88° to the line to its nearest atom, an H", "isotope": "14N", "quadrupole_coupling_size_MHz": 3.41, "highest_NQR_line_MHz": 2.91}}}, "structure": {"cell": {"a": 7.968, "b": 9.766, "c": 9.917, "alpha": 115.08, "beta": 102.29, "gamma": 109.38}, "sites": [["C", "2i", 0.0848, 0.3952, 0.0775], ["C", "2i", 0.155, 0.214, 0.1787], ["C", "2i", 0.1742, 0.2846, 0.0839], ["C", "2i", 0.2321, 0.032, 0.2743], ["C", "2i", 0.209, 0.8272, 0.4708], ["C", "2i", 0.2083, 0.7422, 0.564], ["C", "2i", 0.2441, 0.1123, 0.1754], ["C", "2i", 0.2645, 0.6211, 0.5367], ["C", "2i", 0.2714, 0.5475, 0.6344], ["C", "2i", 0.3427, 0.4364, 0.6165], ["C", "2i", 0.3629, 0.3686, 0.7214], ["C", "2i", 0.3638, 0.1612, 0.0006], ["H", "2i", 0.0261, 0.3664, 0.9533], ["H", "2i", 0.03, 0.6199, 0.8782], ["H", "2i", 0.0708, 0.2349, 0.2505], ["H", "2i", 0.0593, 0.7898, 0.3973], ["H", "2i", 0.1022, 1.0127, 0.2996], ["H", "2i", 0.1986, 0.5299, 0.1534], ["H", "2i", 0.1621, 0.7836, 0.6633], ["H", "2i", 0.2316, 0.9093, 0.2115], ["H", "2i", 0.2216, 0.5882, 0.7313], ["H", "2i", 0.2836, 0.9673, 0.553], ["H", "2i", 0.295, 0.3469, 0.8922], ["H", "2i", 0.2809, 0.7928, 0.3891], ["H", "2i", 0.3131, 0.5797, 0.4389], ["H", "2i", 0.3598, 0.1151, 0.3919], ["H", "2i", 0.3959, 0.3958, 0.5224], ["H", "2i", 0.4802, 0.1921, 0.8461], ["H", "2i", 0.4671, 0.9383, 0.0871], ["O", "2i", 0.2838, 0.4059, 0.8272], ["O", "2i", 0.4488, 0.282, 0.7096], ["N", "2i", 0.2782, 0.2585, -0.005], ["N", "2i", 0.3466, 0.0845, 0.0862], ["N", "2i", 0.472, 0.1395, 0.9153]], "relaxed_in": "r²SCAN+rVV10", "starting_structure": "a measured one from the Crystallography Open Database"}, "ground_state": {"method": "r²SCAN+rVV10", "program": "dft", "energy_above_hull_meV_per_atom": 141, "magnetic_order": "none"}, "notes_on_the_results": {"notes": ["By Löwdin's projections, N1's p orbital along the axis of Vzz holds 1.52 electrons, and the two across it 1.23 each on average; N2's p orbital along the axis of Vzz holds 1.57 electrons, and the two across it 1.20 each on average; N3's p orbital along the axis of Vzz holds 1.66 electrons, and the two across it 1.29 each on average. These counts move charge from anions to cations, so they compare only between sites with like neighbours, and to about 0.03 electron. In our tests such counts followed large changes of a gradient, but not always those of about 10%.", "Where the asymmetry is near 1, Vzz's sign and axis say little.", "The remaining notes are on the crystal's structure and ground state.", "Its volume ends 8% smaller than in the measured structure from which it began. The calculation leaves out thermal and zero-point expansion."]}, "run_times": {"this_property": ["r²SCAN+rVV10 single point with electric field gradients (68 atoms, 80 k-points): 27 s on 16 vCPUs (AMD EPYC).", "r²SCAN+rVV10 single point (68 atoms, 80 k-points): 35 s on 16 vCPUs (AMD EPYC).", "Together these used 17 vCPU-minutes."]}}